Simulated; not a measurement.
{"formula": "Sc3ZrNi4", "space_group": "R-3m", "property": "optical response and colour of a metal", "method": {"name": "r²SCAN", "program": "dft", "known_error": "In our tests on 21 metals, its reflectance near 633 nm missed the measured one by 4 percentage points in the median, but by 19 to 28 in copper, TiN and AuAl₂, and in an earlier test by 38 in VN."}, "notes": ["The spectrum is that of independent particles, without local fields or spin–orbit coupling. The free electrons' damping isn't calculated, but taken as 0.1 eV. The transitions between bands are smeared by 0.1 eV, and their lifetimes, which would smooth peaks and dips, are left out.", "A reflectance is a flat surface's at normal incidence, and the colour is that of its mirror reflection in daylight. They and ε are means over polarisations. The film is free-standing and has that mean ε, and the sunlight is AM1.5G. The sphere is far smaller than the wavelength, and a value for a range is a mean over photon energy. The dip is the lowest clear local minimum from 390 to 750 nm, and its place is only rough.", "The lowest plasmon is taken as the first energy at which ε₁ rises through zero with an ε₂ under 2, or under 5 if that zero is sharp. The strongest peak of energy loss can lie far higher. Over 8 eV ε₁ often grazes zero, so the plasmon can be many eV wide, and another zero could have counted. Its energy hasn't been tested against measurement."], "structure": {"cell": {"a": 4.47, "c": 21.933}, "sites": [["Sc", "3a", 0, 0, 0], ["Sc", "6c", 0, 0, 0.2525], ["Zr", "3b", 0, 0, 0.5], ["Ni", "6c", 0, 0, 0.1283], ["Ni", "6c", 0, 0, 0.3778]], "relaxed_in": "r²SCAN", "starting_structure": "a calculated one from the Alexandria database"}, "values": {"unscreened_plasma_energy_of_free_electrons_eV": 5.07, "least_unscreened_plasma_energy_over_polarisations_eV": 4.81, "polarisation_of_plasmon_and_onset": "none, as they are those of the mean ε", "lowest_plasmon_eV": 13.64, "interband_onset_eV": null, "reflectance_percent": {"450 nm": 40, "550 nm": 38, "633 nm": 36, "650 nm": 38}, "permittivity_at_633_nm": {"ε1": 1.2, "ε2": 8.3}, "dip_in_reflectance": {"wavelength_nm": 610, "reflectance_percent": 36}, "interband_ε2": {"0.5 eV": 34, "0.75 eV": 17, "1 eV": 17, "1.25 eV": 13, "1.5 eV": 8.3, "2 eV": 8.2, "3 eV": 13, "5 eV": 11}, "colour_CIELAB": {"L*": 68, "a*": 0, "b*": -3, "C*": 3}, "sunlight_absorbed_by_an_opaque_piece_percent": 42, "daylight_through_a_10_nm_film_percent": 41, "width_of_hyperbolic_range_eV": 0.0, "absorption_of_a_small_sphere_in_water_um2_per_um3": {"400 to 700 nm": 18, "700 to 1350 nm": 9.7}, "mean_interband_ε2_from_800_to_2500_nm": 16}, "ground_state": {"method": "r²SCAN", "program": "dft", "energy_above_hull_meV_per_atom": 23, "magnetic_order": "none"}, "notes_on_the_results": {"notes": ["The free electrons' plasma energy is 5.07 eV (5.2 across c and 4.8 along c). The mean ε₁ first rises through zero at 1.89 eV, but with an ε₂ of 8.0 that is too damped to count as a plasmon. The lowest zero that is sharp, or has little loss, is the plasmon at 13.64 eV.", "Up to 8 eV, the mean ε₂ of the transitions between bands has local peaks of 14 at 3.5 eV and 5.1 at 7.2 eV. It is already over 1 at 0.3 eV, the lowest energy that is looked at, so no onset is given. A clear window, in which it stays under 1 just above the plasmon, is looked for only where the plasmon lies under 5 eV.", "Between 0.5 and 5 eV, a small sphere of it in water absorbs with its most prominent peak at 1.77 eV, where its cross-section for each volume is 23 μm² per μm³ and ε is −2.1 + 7.8i for the polarisation that absorbs most. By 5 eV that cross-section has risen further, to 48. The sphere's plasmon needs ε₁ near −3.5 and a small ε₂."]}, "run_times": {"this_property": ["r²SCAN single point with independent-particle optics (8 atoms, 500 k-points, 139 bands, k·p interpolation between the k-points): 1.9 min on 4 vCPUs (Intel Xeon)."]}}